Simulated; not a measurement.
{"formula": "Rb2GeS3", "space_group": "C2/m", "property": "point defect", "of": {"defect": "N on S's site", "site": ["S", "4g", 0, 0.2552, 0]}, "method": {"name": "HSE06 supercell at one k-point, with the atoms held where r²SCAN+rVV10 left them after a search in PBEsol, and corrected for its size", "program": "VASP 6.6.1, with our DFT code for the band gap and the permittivities, and pydefect 0.10.1 for the correction"}, "notes": ["Charges from +3 to −1 were calculated, in a supercell of 48 atoms whose images lie 11.8 Å apart. There, at one mean-value k-point, away from Γ, VASP relaxed 23 defect structures with PBEsol, and then, with r²SCAN+rVV10, the best at each charge that the defect held. A relaxation stops, often at its first step in the second functional, once it is predicted to gain under 4 meV more in the first or 8 meV in the second, and that gain is counted. One that runs out of steps may have up to 50 meV left. The size correction (after Kumagai and Oba) uses a static permittivity of 6.2 to 7.6 by axis. Of three sites it is on the one that is lowest at a charge of −1, by 1.03 and 1.15 eV in PBEsol. Its other charges were started only there, and on another site its levels may differ.", "The remaining notes are on the crystal's structure and ground state.", "The gap in r²SCAN+rVV10 is typically 20 to 30% too narrow, by our tests."], "caution": "Some of these results are doubtful; see the notes after them.", "values": {"host_band_gap_eV": 3.39, "stable_charges": [2, 1, 0, -1], "transition_levels": [{"charges": "+2/+1", "above_valence_band_eV": 0.14, "below_conduction_band_eV": 3.25}, {"charges": "+1/0", "above_valence_band_eV": 0.38, "below_conduction_band_eV": 3.01}, {"charges": "0/-1", "above_valence_band_eV": 1.73, "below_conduction_band_eV": 1.66}]}, "structure": {"cell": {"a": 13.328, "b": 6.864, "c": 9.581, "beta": 124.89}, "sites": [["Rb", "4i", 0.082, 0, 0.3626], ["Rb", "4i", 0.3059, 0, 0.1844], ["Ge", "4i", 0.3804, 0, 0.8144], ["S", "4g", 0, 0.2552, 0], ["S", "4i", 0.2035, 0, 0.7739], ["S", "4i", 0.3873, 0, 0.5949]], "relaxed_in": "r²SCAN+rVV10", "starting_structure": "a measured one from the Crystallography Open Database"}, "ground_state": {"method": "r²SCAN+rVV10", "program": "our DFT code", "energy_above_hull_meV_per_atom": 0, "magnetic_order": "none"}, "notes_on_the_results": {"notes": ["VASP then ran HSE06 on five of the defect's structures and on the perfect cell, with the atoms held. Those are the states that were stable in r²SCAN or might become so, and the hybrid hasn't tested any other charge. The valence-band top is the perfect cell's highest level, moved by r²SCAN's step from its k-point to the true top, and the gap of 3.4 eV is HSE06's by our DFT code.", "As the Fermi level rises through the gap, the defect's charge goes from +2 to +1, then 0, then −1. (+2/+1) lies 0.14 eV above the valence-band top and 3.25 eV below the conduction-band bottom. (+1/0) lies 0.38 eV above the valence-band top and 3.01 eV below the conduction-band bottom. (0/−1) lies 1.73 eV above the valence-band top and 1.66 eV below the conduction-band bottom.", "Counting from the valence-band top, the study from r²SCAN+rVV10's energies, in the same gap, has (+2/+1) at 0.11 eV; (+1/0) at 0.23 eV; (0/−1) at 1.68 eV.", "At a charge of −1, it has 2 Ge at 1.85 Å, where S had 2 Ge at 2.30 Å, and lies 0.3 Å off the site. At a charge of 0, with one unpaired electron and 80% of the atoms' spin on one N, it has 2 Ge at 1.91 Å, where S had 2 Ge at 2.30 Å, and lies 0.4 Å off the site. At a charge of +1, it has 2 Ge at 1.87 Å and 1 S at 1.89 Å, where S had 2 Ge at 2.30 Å, and lies 1.8 Å off the site. At a charge of +2, with one unpaired electron and 91% of the atoms' spin on one S and one N, it has 1 S at 1.66 Å and 2 Ge at 1.89 Å, where S had 2 Ge at 2.30 Å, and lies 2.4 Å off the site.", "That near the valence-band top, and at so high a charge, (+2/+1) may not lie in the gap at all, given the error of the correction for the cell's size.", "At a charge of +2 it has moved so far that it is really an interstitial beside a vacancy. Only the nearest neighbours are listed, so longer bonds may be left out.", "In the study in r²SCAN, the last hole at a charge of +2 and +1 is bound hardly more deeply, if at all, than one that traps itself in the perfect crystal, which gains 0.33 eV with its self-interaction avoided. So it may belong or pass to the host, and those charges may not be stable. HSE06 often makes so wide a gap too narrow, by a few tenths of an eV or, in the widest, by over 2 eV, so levels may lie further from one edge or both than is given, and one just inside the true gap may be missed.", "The remaining notes are on the crystal's structure and ground state.", "Learned potentials relaxed some other structures of this formula and put them higher, and DFT didn't calculate them, so one may still be lower."], "on_the_method": {"known_error": "Only two deep acceptors' levels were checked, which were 0.06 and 0.13 eV deeper than measured."}}, "run_times": {"this_property": ["Our DFT code, r²SCAN single point, 2 runs (12 atoms): 7 s (30 k-points) and 13 s (108 k-points) on 4 vCPUs (AMD EPYC).", "Our DFT code, r²SCAN single point with band energies (12 atoms, 30 k-points, bands at 69 k-points): 7 s on 16 vCPUs (AMD EPYC).", "Our DFT code, r²SCAN single point with band energies (12 atoms, 30 k-points, bands at 11 k-points): 9 s on 4 vCPUs (AMD EPYC).", "Our DFT code, HSE06 single point with band energies (12 atoms, 30 k-points, bands at 2 k-points): 1.7 min on 16 vCPUs (Intel Xeon).", "Our DFT code, r²SCAN single point with band energies (12 atoms, 60 k-points, bands at 4 k-points): 12 s on 4 vCPUs (Intel Xeon).", "Our DFT code, r²SCAN DFPT Γ-point phonons, permittivity and Born charges with their ground state (12 atoms, 45 k-points, further k-points of its own for the field's response): 37 s on 16 vCPUs (Intel Xeon).", "pydefect, finite-size charge corrections, 28 runs: 2 to 3 s each on 4 vCPUs, summing to 59 s.", "Its runs, timed or not, include those on the perfect crystal, and the semilocal search for the defect's structures."]}}